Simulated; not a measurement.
{"formula": "TaAu3Zn2", "space_group": "P4/mmm", "property": "Mössbauer parameters", "of": {"nucleus": "197Au"}, "method": {"name": "r²SCAN", "program": "dft", "known_error": "Those of linear gold(I) were 11 to 38% too small, and those of square-planar gold(III) up to 1.9 mm/s off, most of all where the measured one is near zero."}, "notes": ["Spin–orbit coupling is left out, which can move the gradients at and beside Ta and Au. In our tests it moved some heavy elements' by next to nothing, and Bi's in Bi₂Se₃ by over half.", "The line was fitted to shifts from −1.47 to +2.45 mm/s, so one outside that range may be further off."], "structure": {"cell": {"a": 2.976, "c": 10.98}, "sites": [["Ta", "1a", 0, 0, 0], ["Au", "1d", 0.5, 0.5, 0.5], ["Au", "2h", 0.5, 0.5, 0.1779], ["Zn", "2g", 0, 0, 0.3393]], "relaxed_in": "r²SCAN", "starting_structure": "a calculated one from the Alexandria database"}, "values": {"sites": {"Au1": {"isomer_shift_mm_per_s": null, "quadrupole_splitting_mm_per_s": 0.81, "Vzz_1e21_V_per_m2": 7.64, "asymmetry": 0, "Vzz_axis": "along c"}, "Au2": {"isomer_shift_mm_per_s": null, "quadrupole_splitting_mm_per_s": -0.41, "Vzz_1e21_V_per_m2": -3.9, "asymmetry": 0, "Vzz_axis": "along c"}}}, "ground_state": {"method": "r²SCAN", "program": "dft", "energy_above_hull_meV_per_atom": 36, "magnetic_order": "none"}, "notes_on_the_results": {"notes": ["The parameters are for atoms at rest. Velocities are for the γ ray of 77.3 keV. The splitting has the sign of eQVzz, for the ground level's tabulated quadrupole moment Q of +547 mb (Stone, IAEA, INDC(NDS)-0833, 2021). A site's number counts its element's sites in the structure's order.", "At Au1 the isomer shift comes out as +2.08 mm/s.", "At Au2 the isomer shift comes out as +3.24 mm/s.", "By Löwdin's projections in the DFT code, Au1's d orbitals hold 9.78 electrons, and dxy + dx²−y² − (dxz + dyz)/2 − dz² is 0.00, with z along the axis of Vzz; Au2's d orbitals hold 9.63 electrons, and dxy + dx²−y² − (dxz + dyz)/2 − dz² is +0.03, with z along the axis of Vzz. These counts move charge from anions to cations, so they compare only between sites with like neighbours, and to about 0.03 electron. A positive imbalance makes Vzz more positive, but uneven p orbitals, which aren't counted, often outweigh it.", "The isomer shift is against a source in Pt, from the density at the nucleus by a straight line that is fitted to the measured shifts of 12 sites. It misses those by nearly a fifth of their range, so the shift isn't given as a value."]}, "run_times": {"this_property": ["r²SCAN single point with electric field gradients (6 atoms, 3,920 k-points): 97 s on 4 vCPUs (Intel Xeon).", "r²SCAN single point with electric field gradients on a coarser k-mesh as a check (6 atoms, 1,800 k-points): 23 s on 4 vCPUs (Intel Xeon).", "r²SCAN single point (6 atoms, 864 k-points): 14 s on 4 vCPUs (AMD EPYC).", "Together these used 8.9 vCPU-minutes."]}}